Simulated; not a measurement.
{"formula": "Ti6PdAu", "space_group": "Pm-3", "property": "Mössbauer parameters", "of": {"nucleus": "197Au"}, "method": {"name": "r²SCAN", "program": "dft", "known_error": "Those of linear gold(I) were 11 to 38% too small, and those of square-planar gold(III) up to 1.9 mm/s off, most of all where the measured one is near zero. These runs use the DFT code's usual PAW data, as the ground state did."}, "notes": ["The hyperfine field rests on the calculated magnetic order, leaves out its orbital and dipolar parts, which can be as large, and isn't given as a value. It has hardly been tested at this nucleus, and may be several times off.", "Spin–orbit coupling is left out, which can move the gradients at and beside Au. In our tests it moved some heavy elements' by next to nothing, and Bi's in Bi₂Se₃ by over half.", "The gradients are those of the magnetic state, whose order, uneven filling of the orbitals or slight distortion can give a site a gradient or an asymmetry that the structure's symmetry forbids.", "The line was fitted to shifts from −1.47 to +2.45 mm/s, so one outside that range may be further off."], "caution": "The crystal's structure or ground state is in some doubt; see the notes after the results.", "structure": {"cell": {"a": 5.071}, "sites": [["Ti", "6f", 0.2511, 0, 0.5], ["Pd", "1a", 0, 0, 0], ["Au", "1b", 0.5, 0.5, 0.5]], "relaxed_in": "r²SCAN", "starting_structure": "a calculated one from the Open Quantum Materials Database"}, "values": {"sites": {"Au": {"isomer_shift_mm_per_s": null, "quadrupole_splitting_mm_per_s": -0.05, "Vzz_1e21_V_per_m2": -0.51, "asymmetry": 0, "Vzz_axis": "along ⟨111⟩", "contact_hyperfine_field_T": null}}}, "ground_state": {"method": "r²SCAN", "program": "dft", "energy_above_hull_meV_per_atom": 1, "magnetic_order": "antiferromagnetic"}, "notes_on_the_results": {"notes": ["The parameters are for atoms at rest. Velocities are for the γ ray of 77.3 keV. The splitting has the sign of eQVzz, for the ground level's tabulated quadrupole moment Q of +547 mb (Stone, IAEA, INDC(NDS)-0833, 2021).", "At Au the isomer shift comes out as +6.13 mm/s.", "At Au the calculation gives a contact hyperfine field of zero.", "By Löwdin's projections in the DFT code, Au's d orbitals hold 9.44 electrons, and dxy + dx²−y² − (dxz + dyz)/2 − dz² is 0.00, with z along the axis of Vzz. These counts move charge from anions to cations, so they compare only between sites with like neighbours, and to about 0.03 electron. A positive imbalance makes Vzz more positive, but uneven p orbitals, which aren't counted, often outweigh it.", "The isomer shift is against a source in Pt, from the density at the nucleus by a straight line that is fitted to the measured shifts of 12 sites. It misses those by nearly a fifth of their range, so the shift isn't given as a value.", "The structure's symmetry would allow no gradient at Au, but the magnetic order, or a distortion too slight to be shown, breaks that symmetry.", "The remaining notes are on the crystal's structure and ground state.", "DFT often gives a metal weak moments that the real one lacks, so this one's may not be real."]}, "run_times": {"this_property": ["r²SCAN single point with electric field gradients (16 atoms, 9×9×9 k-mesh, spin-polarised): 4.3 min on 16 vCPUs (Intel Xeon).", "r²SCAN single point with electric field gradients on a coarser k-mesh as a check (16 atoms, 7×7×7 k-mesh, spin-polarised): 67 s on 16 vCPUs (Intel Xeon).", "r²SCAN single point (16 atoms, 7×7×7 k-mesh, spin-polarised): 41 s on 16 vCPUs (AMD EPYC).", "Together these used 97 vCPU-minutes."]}}